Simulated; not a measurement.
{"material": "amorphous Sn₄₉Zn₃₂In₁₉ oxide", "family": "amorphous oxide semiconductors", "design": {"base": "Sn", "second": "Zn", "second_percent": 32, "third": "In", "third_percent": 19, "fourth": null, "fourth_percent": 0}, "nominal_atomic_percent": {"In": 7.35, "O": 61.32, "Sn": 18.96, "Zn": 12.38}, "method": "One cell of this glass, which learned potentials quenched from the melt and DFT then relaxed. One cell's values scatter about the glass's. Springs kept the hot anions from pairing. So fast a quench leaves more disorder than a real glass has, and the composition may really crystallise or unmix. VASP then calculated the cells in r²SCAN+rVV10 at one k-point, without spin. A cell counts as relaxed if no force is over 0.15 eV/Å. A learned potential proposes how the ions follow a strain or a field, and directions in which it slides are pinned. That can leave one cell's modulus a fifth too high. The moduli are Voigt's averages, an upper bound. Neighbours are counted within 1.32 times the cation's usual distance to its three nearest anions, and their means are over the cations. The mean bond length averages each kind of bond's median. The formation energy is from the elements' crystals and molecules, whose runs had their own cutoff and k-meshes, with no correction. The electrons' responses are plain r²SCAN's. The spectrum is of independent electrons on a finer mesh, with the empty bands raised by HSE06's shift. Tauc's line is fitted where α is 30,000 to 200,000 per cm, and no gap is given where it ends well below the cells' lowest transitions. The index is at 633 nm, from ε∞ in a finite field, with that spectrum's dispersion.", "check_against_measurements": {"summary": "Against measurements on dense films and bulk glasses of oxides and oxynitrides, this method's mean error, and its root-mean-square error in a change, were: density 1% low and 5% (45 cases); Young's modulus 18% low and 21% (29 cases); index 1% high and 3% (34 cases); dielectric constant κ 3% low and 37% (76 cases); Tauc gap 13% low and 23% (31 cases, and 1 with no value). Over amorphous materials of all sorts, they were 1% high and 2% for 50 bond lengths, and 1% high and 13% for 53 coordination numbers. No formation energy or thermal conductivity was compared.", "properties": {"density": {"bar": "met", "least_change_taken_as_resolved": "12%"}, "Young's modulus": {"bar": "missed, with an error in a change of 21% (23% among films), against a bar of 11% and 64% for predicting no change", "least_change_taken_as_resolved": "26%"}, "refractive index": {"bar": "missed, with an error in a change of 4.1% among films, against a bar of 3.5% and 19% for predicting no change", "least_change_taken_as_resolved": "7%"}, "dielectric constant κ": {"bar": "missed, with an error in a change of 37% (45% among films), against a bar of 15% and 90% for predicting no change", "least_change_taken_as_resolved": "57%"}, "mean bond length": {"bar": "missed, with an error in a change of 2.7% among films, against a bar of 2% and 22% for predicting no change", "least_change_taken_as_resolved": "4%"}, "mean coordination number": {"bar": "missed, with an error in a change of 13% (15% among films), against a bar of 10% and 69% for predicting no change", "least_change_taken_as_resolved": "17%"}}}, "atoms_in_the_cell": {"In": 6, "O": 60, "Sn": 19, "Zn": 13}, "density_g_per_cm3": 6.051, "youngs_modulus_gpa": 89.717, "mean_coordination": 5.079, "mean_bond_length_angstrom": 2.056, "formation_energy_ev_per_atom": -1.673, "bulk_modulus_gpa": 85.556, "shear_modulus_gpa": 33.85, "failures": [], "structure_from_the_learned_potential": {"cubic_cell_side_angstrom": 10.946, "positions_angstrom": {"In": [[4.303, 5.891, 7.516], [0.342, 4.864, 0.805], [8.864, 9.391, 2.053], [3.761, 0.841, 4.571], [5.48, 4.239, 1.069], [0.974, 3.277, 4.79]], "O": [[2.511, 7.59, 3.91], [9.226, 3.542, 8.981], [2.27, 2.016, 3.763], [6.053, 7.832, 4.854], [8.084, 2.196, 5.098], [10.916, 9.047, 2.665], [2.477, 1.654, 6.174], [4.234, 3.213, 2.335], [8.09, 4.612, 6.146], [10.392, 9.013, 8.463], [8.213, 7.964, 6.252], [1.162, 3.2, 1.646], [1.321, 10.28, 10.145], [9.5, 3.582, 1.274], [2.589, 10.011, 4.838], [7.73, 7.764, 1.646], [10.342, 4.481, 4.098], [8.237, 0.168, 9.61], [10.044, 9.176, 0.142], [1.348, 7.246, 9.618], [5.241, 10.332, 4.986], [4.98, 8.537, 2.712], [6.066, 9.285, 7.453], [3.701, 7.757, 6.449], [4.921, 5.792, 2.655], [2.709, 4.757, 4.331], [4.351, 7.387, 9.368], [4.592, 10.368, 10.224], [2.952, 8.724, 0.863], [6.923, 2.771, 0.103], [10.6, 1.633, 10.494], [7.817, 8.076, 9.614], [5.436, 1.331, 7.726], [7.76, 6.063, 4.054], [6.333, 6.189, 7.855], [8.082, 0.057, 6.522], [3.449, 1.952, 10.944], [0.142, 3.491, 6.878], [9.668, 5.894, 10.915], [1.194, 0.521, 1.626], [8.985, 0.564, 1.525], [10.068, 6.349, 8.124], [2.733, 10.169, 7.945], [8.256, 10.024, 4.022], [4.887, 2.532, 5.334], [3.965, 0.342, 2.418], [6.596, 10.342, 1.199], [6.822, 5.394, 10.914], [6.69, 3.772, 3.143], [1.657, 6.336, 1.334], [4.291, 3.986, 8.438], [0.581, 7.639, 5.751], [2.323, 5.388, 7.143], [1.052, 4.239, 9.766], [10.904, 10.428, 5.497], [10.394, 1.755, 3.72], [10.83, 0.801, 7.992], [3.787, 5.128, 0.067], [5.26, 5.337, 5.591], [2.31, 2.052, 8.685]], "Sn": [[4.799, 4.129, 4.081], [0.923, 9.0, 4.366], [8.411, 4.224, 10.654], [7.421, 0.908, 0.327], [7.012, 9.527, 5.671], [7.043, 6.302, 6.013], [2.963, 0.416, 9.677], [9.701, 7.553, 9.809], [4.111, 8.632, 4.669], [4.638, 9.857, 1.242], [9.296, 0.584, 4.92], [2.964, 6.958, 10.817], [3.929, 2.485, 7.244], [2.733, 1.894, 1.861], [8.416, 4.041, 4.185], [10.584, 1.819, 1.677], [0.219, 2.653, 8.736], [6.456, 7.094, 2.919], [10.274, 10.737, 9.664]], "Zn": [[2.789, 5.975, 2.809], [0.977, 5.703, 8.381], [1.113, 9.561, 1.122], [1.467, 8.876, 8.632], [9.525, 4.604, 7.316], [2.101, 6.382, 5.556], [3.03, 3.677, 9.936], [6.799, 1.678, 6.474], [7.282, 9.72, 8.745], [4.296, 8.937, 7.964], [9.993, 7.879, 6.789], [6.351, 6.845, 9.647], [1.327, 0.223, 6.734]]}}, "structure_relaxed_by_dft": {"cubic_cell_side_angstrom": 10.927, "positions_angstrom": {"In": [[4.31, 5.88, 7.523], [0.318, 4.874, 0.847], [8.861, 9.373, 2.058], [3.751, 0.837, 4.573], [5.466, 4.224, 1.063], [0.989, 3.277, 4.799]], "O": [[2.511, 7.581, 3.892], [9.199, 3.545, 8.974], [2.265, 2.012, 3.757], [6.043, 7.806, 4.831], [8.049, 2.187, 5.079], [10.899, 8.991, 2.663], [2.456, 1.688, 6.16], [4.221, 3.198, 2.328], [8.074, 4.588, 6.112], [10.38, 9.01, 8.442], [8.21, 7.938, 6.21], [1.161, 3.193, 1.633], [1.336, 10.278, 10.112], [9.452, 3.58, 1.305], [2.581, 9.996, 4.843], [7.724, 7.752, 1.628], [10.345, 4.471, 4.057], [8.233, 0.185, 9.6], [10.04, 9.167, 0.148], [1.334, 7.232, 9.598], [5.24, 10.312, 4.965], [4.97, 8.506, 2.687], [6.06, 9.251, 7.427], [3.696, 7.73, 6.436], [4.904, 5.776, 2.648], [2.708, 4.741, 4.34], [4.345, 7.371, 9.357], [4.6, 10.332, 10.184], [2.945, 8.709, 0.85], [6.898, 2.769, 0.098], [10.575, 1.637, 10.486], [7.812, 8.092, 9.588], [5.372, 1.303, 7.72], [7.757, 6.04, 4.02], [6.348, 6.173, 7.843], [8.053, 0.054, 6.536], [3.462, 1.935, 10.924], [0.135, 3.501, 6.871], [9.639, 5.892, 10.904], [1.182, 0.511, 1.632], [8.963, 0.566, 1.533], [10.045, 6.346, 8.11], [2.73, 10.157, 7.907], [8.245, 10.013, 4.02], [4.891, 2.526, 5.335], [3.946, 0.324, 2.413], [6.582, 10.324, 1.205], [6.803, 5.402, 10.907], [6.678, 3.758, 3.119], [1.647, 6.336, 1.342], [4.32, 3.982, 8.454], [0.599, 7.621, 5.761], [2.339, 5.341, 7.144], [1.039, 4.24, 9.774], [10.876, 10.396, 5.492], [10.375, 1.746, 3.73], [10.802, 0.816, 7.968], [3.778, 5.123, 0.072], [5.251, 5.318, 5.584], [2.298, 2.068, 8.676]], "Sn": [[4.794, 4.113, 4.068], [0.924, 8.972, 4.362], [8.387, 4.226, 10.645], [7.404, 0.907, 0.332], [7.004, 9.499, 5.653], [7.035, 6.283, 5.99], [2.984, 0.421, 9.631], [9.692, 7.548, 9.794], [4.108, 8.613, 4.655], [4.631, 9.835, 1.229], [9.273, 0.588, 4.938], [2.946, 6.943, 10.798], [3.909, 2.515, 7.234], [2.723, 1.88, 1.854], [8.417, 4.026, 4.151], [10.562, 1.82, 1.689], [0.211, 2.66, 8.732], [6.45, 7.07, 2.895], [10.268, 10.728, 9.647]], "Zn": [[2.785, 5.956, 2.808], [0.969, 5.679, 8.356], [1.111, 9.537, 1.116], [1.473, 8.856, 8.603], [9.488, 4.603, 7.306], [2.122, 6.369, 5.562], [3.012, 3.67, 9.932], [6.745, 1.665, 6.452], [7.281, 9.739, 8.703], [4.295, 8.927, 7.959], [9.98, 7.886, 6.782], [6.35, 6.86, 9.632], [1.325, 0.229, 6.712]]}}, "run_times": ["melt and quench on the learned potential PET-MAD-S 1.6 (with VASP's single points, to correct its pressure), 6 runs (98 to 103 atoms): 2,096 to 5,573 s each on 16 vCPUs (AMD EPYC, Intel Xeon).", "r²SCAN+rVV10 relaxation in VASP, 6 runs (98 to 103 atoms): 915 to 2,645 s each on 16 vCPUs (AMD EPYC, Intel Xeon).", "r²SCAN response to a field in VASP, 4 runs (98 to 103 atoms): 2,145 to 4,052 s each on 16 vCPUs (AMD EPYC, Intel Xeon).", "r²SCAN+rVV10 force constants in VASP, 4 runs (98 to 103 atoms): 1,859 to 5,347 s each on 16 vCPUs (AMD EPYC, Intel Xeon).", "r²SCAN+rVV10 elastic constants in VASP, 6 runs (98 to 103 atoms): 2,809 to 8,061 s each on 16 vCPUs (AMD EPYC, Intel Xeon).", "HSE06 levels in VASP, 4 runs (98 to 103 atoms): 212 to 407 s each on 16 vCPUs (AMD EPYC, Intel Xeon).", "r²SCAN optical spectrum in VASP, 4 runs (98 to 103 atoms): 1,521 to 1,975 s each on 16 vCPUs (AMD EPYC, Intel Xeon)."]}